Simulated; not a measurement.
{"series": "An insertion into one of a surface atom's bonds (the etchant: CF₂; the surface: amorphous SiO₂ with 4.1 F per nm²; the site: 2; the atom's end groups at first: F₂; the kind of bond: one to the solid; the earlier steps' gas: HF)", "what_changes": "the number of earlier steps on that atom", "about": "These values are gathered from the members' own records, and the series may have further members that aren't given here. A pair of members is compared in the methods that have both. The methods disagree on it if two put it in opposite orders, each by more than any stated margin, and it's otherwise too close to tell if one is within that margin. Signs are counted likewise. A percentage is null where the mean size is within the margin. Agreement between methods doesn't show that they're right.", "quantities": [{"quantity": "the barrier from the lowest earlier minimum on the surface to the saddle, in eV", "methods_and_checks": ["Plane-wave PAW DFT on slabs in VASP 6.6.1, with no zero-point terms. A learned potential proposed the structures, r²SCAN+rVV10 converged them, and any other method is a single point on those. Where 17 saddles from the same search were set against experiments, mostly for small molecules on silicon and metals, r²SCAN+rVV10's energy from the gas was off by 0.38 eV on average (70% of their mean size), and too low in 16. Against seven measured activation energies of eliminations from silanes, halodisilanes and germanes in the gas, r²SCAN+rVV10 with zero-point terms was off by 0.18 eV on average (8%), and missed our mark on the changes between like reactions (0.28 eV off, or about 100% of their mean size). On those molecules ωB97M-V (7%) and CCSD(T) (5%) met our marks. These checks, and any counts of repeated searches, are from calculations in our DFT code, another code. The quickest 26 of 28 steps that were searched afresh in both codes had the same sort of outcome, though in one a search found only a part of the path. Their r²SCAN+rVV10 barriers and other energies differed by a mean 0.018 eV (under 2%), and by at most 0.05 eV but for two reaction energies (0.13 and 0.28 eV), whose searches probably found different products. The other 2 weren't compared. RPBE has no dispersion term, so can put a state that dispersion binds, as it does a large adsorbed molecule, far too high. The methods' agreement is therefore also counted without it. A value “on a cluster” is a hybrid's on the slab, corrected to the named method on a cluster that is cut from it, and so isn't independent of that hybrid's."], "members": [{"member": "0, (*O)₂SiF₂, bond to *O (a back bond)", "note": "Its own record lists a doubt.", "r²SCAN+rVV10": 0.54, "CCSD(T) on a cluster": 0.87, "HSE06-D3(BJ)": 0.55, "rev-vdW-DF2": 0.48, "RPBE": 0.43, "ωB97M-V on a cluster": 0.78}, {"member": "1, (*O)SiF₃, bond to *O (a back bond)", "note": "Its own record lists a doubt.", "r²SCAN+rVV10": 0.39, "CCSD(T) on a cluster": 0.91, "HSE06-D3(BJ)": 0.61, "rev-vdW-DF2": 0.47, "RPBE": 1.02, "ωB97M-V on a cluster": 0.81}], "agreement": {"margin": 0.03, "all methods but CCSD(T) on a cluster and RPBE and ωB97M-V on a cluster": {"on_each_member's_sign": {"agree": 2, "disagree": 0}, "on_each_pair's_order": {"agree": 0, "disagree": 1}}, "all methods": {"on_each_member's_sign": {"agree": 2, "disagree": 0}, "on_each_pair's_order": {"agree": 0, "disagree": 1}}, "HSE06-D3(BJ) against r²SCAN+rVV10": {"on_each_member's_sign": {"agree": 2, "disagree": 0}, "on_each_pair's_order": {"agree": 0, "disagree": 1}, "mean_difference": 0.115, "mean_absolute_difference_as_percent_of_the_mean_size": 24.7, "mean_absolute_difference_in_changes_between_members_as_percent_of_their_mean_size": 140.0}, "rev-vdW-DF2 against r²SCAN+rVV10": {"on_each_member's_sign": {"agree": 2, "disagree": 0}, "on_each_pair's_order": {"agree": 0, "disagree": 0, "too_close_to_tell": 1}, "mean_difference": 0.01, "mean_absolute_difference_as_percent_of_the_mean_size": 15.1, "mean_absolute_difference_in_changes_between_members_as_percent_of_their_mean_size": 93.3}, "CCSD(T) on a cluster against r²SCAN+rVV10": {"on_each_member's_sign": {"agree": 2, "disagree": 0}, "on_each_pair's_order": {"agree": 0, "disagree": 1}, "mean_difference": 0.425, "mean_absolute_difference_as_percent_of_the_mean_size": 91.4, "mean_absolute_difference_in_changes_between_members_as_percent_of_their_mean_size": 126.7}, "RPBE against r²SCAN+rVV10": {"on_each_member's_sign": {"agree": 2, "disagree": 0}, "on_each_pair's_order": {"agree": 0, "disagree": 1}, "mean_difference": 0.26, "mean_absolute_difference_as_percent_of_the_mean_size": 79.6, "mean_absolute_difference_in_changes_between_members_as_percent_of_their_mean_size": 493.3}, "ωB97M-V on a cluster against r²SCAN+rVV10": {"on_each_member's_sign": {"agree": 2, "disagree": 0}, "on_each_pair's_order": {"agree": 0, "disagree": 0, "too_close_to_tell": 1}, "mean_difference": 0.33, "mean_absolute_difference_as_percent_of_the_mean_size": 71.0, "mean_absolute_difference_in_changes_between_members_as_percent_of_their_mean_size": 120.0}}}, {"quantity": "the largest rise on the whole way from the reactants to the products, any desorption included, in eV", "methods_and_checks": ["Plane-wave PAW DFT on slabs in VASP 6.6.1, with no zero-point terms. A learned potential proposed the structures, r²SCAN+rVV10 converged them, and any other method is a single point on those. Where 17 saddles from the same search were set against experiments, mostly for small molecules on silicon and metals, r²SCAN+rVV10's energy from the gas was off by 0.38 eV on average (70% of their mean size), and too low in 16. Against seven measured activation energies of eliminations from silanes, halodisilanes and germanes in the gas, r²SCAN+rVV10 with zero-point terms was off by 0.18 eV on average (8%), and missed our mark on the changes between like reactions (0.28 eV off, or about 100% of their mean size). On those molecules ωB97M-V (7%) and CCSD(T) (5%) met our marks. These checks, and any counts of repeated searches, are from calculations in our DFT code, another code. The quickest 26 of 28 steps that were searched afresh in both codes had the same sort of outcome, though in one a search found only a part of the path. Their r²SCAN+rVV10 barriers and other energies differed by a mean 0.018 eV (under 2%), and by at most 0.05 eV but for two reaction energies (0.13 and 0.28 eV), whose searches probably found different products. The other 2 weren't compared. RPBE has no dispersion term, so can put a state that dispersion binds, as it does a large adsorbed molecule, far too high. The methods' agreement is therefore also counted without it. A value “on a cluster” is a hybrid's on the slab, corrected to the named method on a cluster that is cut from it, and so isn't independent of that hybrid's."], "members": [{"member": "0, (*O)₂SiF₂, bond to *O (a back bond)", "note": "Its own record lists a doubt.", "r²SCAN+rVV10": 0.54, "CCSD(T) on a cluster": 0.87, "HSE06-D3(BJ)": 0.55, "rev-vdW-DF2": 0.48, "RPBE": 0.84, "ωB97M-V on a cluster": 0.78}, {"member": "1, (*O)SiF₃, bond to *O (a back bond)", "note": "Its own record lists a doubt.", "r²SCAN+rVV10": 0.39, "CCSD(T) on a cluster": 0.91, "HSE06-D3(BJ)": 0.61, "rev-vdW-DF2": 0.47, "RPBE": 1.08, "ωB97M-V on a cluster": 0.81}], "agreement": {"margin": 0.03, "all methods but CCSD(T) on a cluster and RPBE and ωB97M-V on a cluster": {"on_each_member's_sign": {"agree": 2, "disagree": 0}, "on_each_pair's_order": {"agree": 0, "disagree": 1}}, "all methods": {"on_each_member's_sign": {"agree": 2, "disagree": 0}, "on_each_pair's_order": {"agree": 0, "disagree": 1}}, "HSE06-D3(BJ) against r²SCAN+rVV10": {"on_each_member's_sign": {"agree": 2, "disagree": 0}, "on_each_pair's_order": {"agree": 0, "disagree": 1}, "mean_difference": 0.115, "mean_absolute_difference_as_percent_of_the_mean_size": 24.7, "mean_absolute_difference_in_changes_between_members_as_percent_of_their_mean_size": 140.0}, "rev-vdW-DF2 against r²SCAN+rVV10": {"on_each_member's_sign": {"agree": 2, "disagree": 0}, "on_each_pair's_order": {"agree": 0, "disagree": 0, "too_close_to_tell": 1}, "mean_difference": 0.01, "mean_absolute_difference_as_percent_of_the_mean_size": 15.1, "mean_absolute_difference_in_changes_between_members_as_percent_of_their_mean_size": 93.3}, "CCSD(T) on a cluster against r²SCAN+rVV10": {"on_each_member's_sign": {"agree": 2, "disagree": 0}, "on_each_pair's_order": {"agree": 0, "disagree": 1}, "mean_difference": 0.425, "mean_absolute_difference_as_percent_of_the_mean_size": 91.4, "mean_absolute_difference_in_changes_between_members_as_percent_of_their_mean_size": 126.7}, "RPBE against r²SCAN+rVV10": {"on_each_member's_sign": {"agree": 2, "disagree": 0}, "on_each_pair's_order": {"agree": 0, "disagree": 1}, "mean_difference": 0.495, "mean_absolute_difference_as_percent_of_the_mean_size": 106.5, "mean_absolute_difference_in_changes_between_members_as_percent_of_their_mean_size": 260.0}, "ωB97M-V on a cluster against r²SCAN+rVV10": {"on_each_member's_sign": {"agree": 2, "disagree": 0}, "on_each_pair's_order": {"agree": 0, "disagree": 0, "too_close_to_tell": 1}, "mean_difference": 0.33, "mean_absolute_difference_as_percent_of_the_mean_size": 71.0, "mean_absolute_difference_in_changes_between_members_as_percent_of_their_mean_size": 120.0}}}, {"quantity": "the saddle's energy from the gas, in eV", "methods_and_checks": ["Plane-wave PAW DFT on slabs in VASP 6.6.1, with no zero-point terms. A learned potential proposed the structures, r²SCAN+rVV10 converged them, and any other method is a single point on those. Where 17 saddles from the same search were set against experiments, mostly for small molecules on silicon and metals, r²SCAN+rVV10's energy from the gas was off by 0.38 eV on average (70% of their mean size), and too low in 16. Against seven measured activation energies of eliminations from silanes, halodisilanes and germanes in the gas, r²SCAN+rVV10 with zero-point terms was off by 0.18 eV on average (8%), and missed our mark on the changes between like reactions (0.28 eV off, or about 100% of their mean size). On those molecules ωB97M-V (7%) and CCSD(T) (5%) met our marks. These checks, and any counts of repeated searches, are from calculations in our DFT code, another code. The quickest 26 of 28 steps that were searched afresh in both codes had the same sort of outcome, though in one a search found only a part of the path. Their r²SCAN+rVV10 barriers and other energies differed by a mean 0.018 eV (under 2%), and by at most 0.05 eV but for two reaction energies (0.13 and 0.28 eV), whose searches probably found different products. The other 2 weren't compared. RPBE has no dispersion term, so can put a state that dispersion binds, as it does a large adsorbed molecule, far too high. The methods' agreement is therefore also counted without it. A value “on a cluster” is a hybrid's on the slab, corrected to the named method on a cluster that is cut from it, and so isn't independent of that hybrid's."], "members": [{"member": "0, (*O)₂SiF₂, bond to *O (a back bond)", "note": "Its own record lists a doubt.", "r²SCAN+rVV10": 0.23, "CCSD(T) on a cluster": 0.67, "HSE06-D3(BJ)": 0.35, "rev-vdW-DF2": 0.25, "RPBE": 0.84, "ωB97M-V on a cluster": 0.57}, {"member": "1, (*O)SiF₃, bond to *O (a back bond)", "note": "Its own record lists a doubt.", "r²SCAN+rVV10": 0.17, "CCSD(T) on a cluster": 0.76, "HSE06-D3(BJ)": 0.44, "rev-vdW-DF2": 0.32, "RPBE": 1.08, "ωB97M-V on a cluster": 0.62}], "agreement": {"margin": 0.03, "all methods but CCSD(T) on a cluster and RPBE and ωB97M-V on a cluster": {"on_each_member's_sign": {"agree": 2, "disagree": 0}, "on_each_pair's_order": {"agree": 0, "disagree": 1}}, "all methods": {"on_each_member's_sign": {"agree": 2, "disagree": 0}, "on_each_pair's_order": {"agree": 0, "disagree": 1}}, "HSE06-D3(BJ) against r²SCAN+rVV10": {"on_each_member's_sign": {"agree": 2, "disagree": 0}, "on_each_pair's_order": {"agree": 0, "disagree": 1}, "mean_difference": 0.195, "mean_absolute_difference_as_percent_of_the_mean_size": 97.5, "mean_absolute_difference_in_changes_between_members_as_percent_of_their_mean_size": 250.0}, "rev-vdW-DF2 against r²SCAN+rVV10": {"on_each_member's_sign": {"agree": 2, "disagree": 0}, "on_each_pair's_order": {"agree": 0, "disagree": 1}, "mean_difference": 0.085, "mean_absolute_difference_as_percent_of_the_mean_size": 42.5, "mean_absolute_difference_in_changes_between_members_as_percent_of_their_mean_size": 216.7}, "CCSD(T) on a cluster against r²SCAN+rVV10": {"on_each_member's_sign": {"agree": 2, "disagree": 0}, "on_each_pair's_order": {"agree": 0, "disagree": 1}, "mean_difference": 0.515, "mean_absolute_difference_as_percent_of_the_mean_size": 257.5, "mean_absolute_difference_in_changes_between_members_as_percent_of_their_mean_size": 250.0}, "RPBE against r²SCAN+rVV10": {"on_each_member's_sign": {"agree": 2, "disagree": 0}, "on_each_pair's_order": {"agree": 0, "disagree": 1}, "mean_difference": 0.76, "mean_absolute_difference_as_percent_of_the_mean_size": 380.0, "mean_absolute_difference_in_changes_between_members_as_percent_of_their_mean_size": 500.0}, "ωB97M-V on a cluster against r²SCAN+rVV10": {"on_each_member's_sign": {"agree": 2, "disagree": 0}, "on_each_pair's_order": {"agree": 0, "disagree": 1}, "mean_difference": 0.395, "mean_absolute_difference_as_percent_of_the_mean_size": 197.5, "mean_absolute_difference_in_changes_between_members_as_percent_of_their_mean_size": 183.3}}}, {"quantity": "the adsorption energy, in eV", "methods_and_checks": ["Plane-wave PAW DFT on slabs in VASP 6.6.1, with no zero-point terms. A learned potential proposed the structures, r²SCAN+rVV10 converged them, and any other method is a single point on those. Where 17 saddles from the same search were set against experiments, mostly for small molecules on silicon and metals, r²SCAN+rVV10's energy from the gas was off by 0.38 eV on average (70% of their mean size), and too low in 16. Against seven measured activation energies of eliminations from silanes, halodisilanes and germanes in the gas, r²SCAN+rVV10 with zero-point terms was off by 0.18 eV on average (8%), and missed our mark on the changes between like reactions (0.28 eV off, or about 100% of their mean size). On those molecules ωB97M-V (7%) and CCSD(T) (5%) met our marks. These checks, and any counts of repeated searches, are from calculations in our DFT code, another code. The quickest 26 of 28 steps that were searched afresh in both codes had the same sort of outcome, though in one a search found only a part of the path. Their r²SCAN+rVV10 barriers and other energies differed by a mean 0.018 eV (under 2%), and by at most 0.05 eV but for two reaction energies (0.13 and 0.28 eV), whose searches probably found different products. The other 2 weren't compared. RPBE has no dispersion term, so can put a state that dispersion binds, as it does a large adsorbed molecule, far too high. The methods' agreement is therefore also counted without it. A value “on a cluster” is a hybrid's on the slab, corrected to the named method on a cluster that is cut from it, and so isn't independent of that hybrid's."], "members": [{"member": "0, (*O)₂SiF₂, bond to *O (a back bond)", "note": "Its own record lists a doubt.", "r²SCAN+rVV10": -0.32, "CCSD(T) on a cluster": -0.19, "HSE06-D3(BJ)": -0.2, "rev-vdW-DF2": -0.23, "RPBE": 0.41, "ωB97M-V on a cluster": -0.2}, {"member": "1, (*O)SiF₃, bond to *O (a back bond)", "note": "Its own record lists a doubt.", "r²SCAN+rVV10": -0.22, "CCSD(T) on a cluster": -0.16, "HSE06-D3(BJ)": -0.17, "rev-vdW-DF2": -0.14, "RPBE": 0.06, "ωB97M-V on a cluster": -0.18}], "agreement": {"margin": 0.03, "all methods but CCSD(T) on a cluster and RPBE and ωB97M-V on a cluster": {"on_each_member's_sign": {"agree": 2, "disagree": 0}, "on_each_pair's_order": {"agree": 0, "disagree": 0, "too_close_to_tell": 1}}, "all methods": {"on_each_member's_sign": {"agree": 0, "disagree": 2}, "on_each_pair's_order": {"agree": 0, "disagree": 1}}, "HSE06-D3(BJ) against r²SCAN+rVV10": {"on_each_member's_sign": {"agree": 2, "disagree": 0}, "on_each_pair's_order": {"agree": 0, "disagree": 0, "too_close_to_tell": 1}, "mean_difference": 0.085, "mean_absolute_difference_as_percent_of_the_mean_size": 31.5, "mean_absolute_difference_in_changes_between_members_as_percent_of_their_mean_size": 70.0}, "rev-vdW-DF2 against r²SCAN+rVV10": {"on_each_member's_sign": {"agree": 2, "disagree": 0}, "on_each_pair's_order": {"agree": 1, "disagree": 0}, "mean_difference": 0.085, "mean_absolute_difference_as_percent_of_the_mean_size": 31.5, "mean_absolute_difference_in_changes_between_members_as_percent_of_their_mean_size": 10.0}, "CCSD(T) on a cluster against r²SCAN+rVV10": {"on_each_member's_sign": {"agree": 2, "disagree": 0}, "on_each_pair's_order": {"agree": 0, "disagree": 0, "too_close_to_tell": 1}, "mean_difference": 0.095, "mean_absolute_difference_as_percent_of_the_mean_size": 35.2, "mean_absolute_difference_in_changes_between_members_as_percent_of_their_mean_size": 70.0}, "RPBE against r²SCAN+rVV10": {"on_each_member's_sign": {"agree": 0, "disagree": 2}, "on_each_pair's_order": {"agree": 0, "disagree": 1}, "mean_difference": 0.505, "mean_absolute_difference_as_percent_of_the_mean_size": 187.0, "mean_absolute_difference_in_changes_between_members_as_percent_of_their_mean_size": 450.0}, "ωB97M-V on a cluster against r²SCAN+rVV10": {"on_each_member's_sign": {"agree": 2, "disagree": 0}, "on_each_pair's_order": {"agree": 0, "disagree": 0, "too_close_to_tell": 1}, "mean_difference": 0.08, "mean_absolute_difference_as_percent_of_the_mean_size": 29.6, "mean_absolute_difference_in_changes_between_members_as_percent_of_their_mean_size": 80.0}}}, {"quantity": "the reaction energy, in eV", "methods_and_checks": ["Plane-wave PAW DFT on slabs in VASP 6.6.1, with no zero-point terms. A learned potential proposed the structures, r²SCAN+rVV10 converged them, and any other method is a single point on those. Where 17 saddles from the same search were set against experiments, mostly for small molecules on silicon and metals, r²SCAN+rVV10's energy from the gas was off by 0.38 eV on average (70% of their mean size), and too low in 16. Against seven measured activation energies of eliminations from silanes, halodisilanes and germanes in the gas, r²SCAN+rVV10 with zero-point terms was off by 0.18 eV on average (8%), and missed our mark on the changes between like reactions (0.28 eV off, or about 100% of their mean size). On those molecules ωB97M-V (7%) and CCSD(T) (5%) met our marks. These checks, and any counts of repeated searches, are from calculations in our DFT code, another code. The quickest 26 of 28 steps that were searched afresh in both codes had the same sort of outcome, though in one a search found only a part of the path. Their r²SCAN+rVV10 barriers and other energies differed by a mean 0.018 eV (under 2%), and by at most 0.05 eV but for two reaction energies (0.13 and 0.28 eV), whose searches probably found different products. The other 2 weren't compared. RPBE has no dispersion term, so can put a state that dispersion binds, as it does a large adsorbed molecule, far too high. The methods' agreement is therefore also counted without it. A value “on a cluster” is a hybrid's on the slab, corrected to the named method on a cluster that is cut from it, and so isn't independent of that hybrid's."], "members": [{"member": "0, (*O)₂SiF₂, bond to *O (a back bond)", "note": "Its own record lists a doubt. It's to the lowest product found. The path's own is -0.75 eV in r²SCAN+rVV10.", "r²SCAN+rVV10": -0.91, "HSE06-D3(BJ)": -0.88, "rev-vdW-DF2": -0.88, "RPBE": -0.44}, {"member": "1, (*O)SiF₃, bond to *O (a back bond)", "note": "Its own record lists a doubt.", "r²SCAN+rVV10": -1.1, "CCSD(T) on a cluster": -0.64, "HSE06-D3(BJ)": -0.98, "rev-vdW-DF2": -1.0, "RPBE": -0.36, "ωB97M-V on a cluster": -0.74}], "agreement": {"margin": 0.03, "all methods but RPBE and CCSD(T) on a cluster and ωB97M-V on a cluster": {"on_each_member's_sign": {"agree": 2, "disagree": 0}, "on_each_pair's_order": {"agree": 1, "disagree": 0}}, "all methods": {"on_each_member's_sign": {"agree": 2, "disagree": 0}, "on_each_pair's_order": {"agree": 0, "disagree": 1}}, "HSE06-D3(BJ) against r²SCAN+rVV10": {"on_each_member's_sign": {"agree": 2, "disagree": 0}, "on_each_pair's_order": {"agree": 1, "disagree": 0}, "mean_difference": 0.075, "mean_absolute_difference_as_percent_of_the_mean_size": 7.5, "mean_absolute_difference_in_changes_between_members_as_percent_of_their_mean_size": 47.4}, "rev-vdW-DF2 against r²SCAN+rVV10": {"on_each_member's_sign": {"agree": 2, "disagree": 0}, "on_each_pair's_order": {"agree": 1, "disagree": 0}, "mean_difference": 0.065, "mean_absolute_difference_as_percent_of_the_mean_size": 6.5, "mean_absolute_difference_in_changes_between_members_as_percent_of_their_mean_size": 36.8}, "RPBE against r²SCAN+rVV10": {"on_each_member's_sign": {"agree": 2, "disagree": 0}, "on_each_pair's_order": {"agree": 0, "disagree": 1}, "mean_difference": 0.605, "mean_absolute_difference_as_percent_of_the_mean_size": 60.2, "mean_absolute_difference_in_changes_between_members_as_percent_of_their_mean_size": 142.1}}}]}